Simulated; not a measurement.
{"series": "dissociative adsorption, as the site's atoms change (reaction: AsH₂C(CH₃)₃(g) → AsHC(CH₃)₃* + H*; crystal: Si; face: (001)-2×1; cover of the other sites: none; site: the two atoms of one dimer)", "what_changes": "the site's atoms", "about": "These values are gathered from the members' own records, and the series may have further members that aren't given here. A pair of members is compared in the methods that have both. The methods disagree on it if two put it in opposite orders, each by more than any stated margin, and it's otherwise too close to tell if one is within that margin. Signs are counted likewise. A percentage is null where the mean size is within the margin. Agreement between methods doesn't show that they're right.", "quantities": [{"quantity": "the barrier from the lowest earlier minimum on the surface to the saddle, in eV", "methods_and_checks": ["Plane-wave PAW DFT on slabs in the DFT code, with no zero-point terms. A learned potential proposed the structures, r²SCAN+rVV10 converged them, and any other method is a single point on those. This sort of step missed our check against measurements. Against 3 measured activation energies of hydrides' and HCl's sticking on Si(001) and Ge(001), with zero-point terms added and the lowest of our mechanisms for each, r²SCAN+rVV10 was off by 0.33 eV on average (98% of their mean size), and too low in each. On the same structures the error was 0.26 eV (77%) in HSE06-D3(BJ), 0.21 eV (62%) in rev-vdW-DF2, 0.19 eV (57%) in RPBE. An apparent activation energy of sticking is only a rough measure of the saddle's energy from the gas. RPBE has no dispersion term, so can put a state that dispersion binds, as it does a large adsorbed molecule, far too high. The methods' agreement is therefore also counted without it."], "members": [{"member": "at the two atoms of one dimer (bare Ge and bare Ge)", "note": "Its own record lists a doubt.", "r²SCAN+rVV10": 0.75, "HSE06-D3(BJ)": 0.89, "rev-vdW-DF2": 0.77, "RPBE": 0.73}, {"member": "at the two atoms of one dimer (bare Si and bare Ge)", "note": "Its own record lists a doubt. Its reaction energy is for the product in which AsHC(CH₃)₃ goes to the Ge atom and H to the Si atom, and its other values are for a path on which AsHC(CH₃)₃ goes to the Si atom and H to the Ge atom.", "r²SCAN+rVV10": 0.7, "HSE06-D3(BJ)": 0.84, "rev-vdW-DF2": 0.7, "RPBE": 0.68}, {"member": "at the two atoms of one dimer (bare Si and bare Si)", "note": "Its value was withheld."}], "agreement": {"margin": 0.03, "all methods but RPBE": {"on_each_member's_sign": {"agree": 2, "disagree": 0}, "on_each_pair's_order": {"agree": 1, "disagree": 0}}, "all methods": {"on_each_member's_sign": {"agree": 2, "disagree": 0}, "on_each_pair's_order": {"agree": 1, "disagree": 0}}, "HSE06-D3(BJ) against r²SCAN+rVV10": {"on_each_member's_sign": {"agree": 2, "disagree": 0}, "on_each_pair's_order": {"agree": 1, "disagree": 0}, "mean_difference": 0.14, "mean_absolute_difference_as_percent_of_the_mean_size": 19.3, "mean_absolute_difference_in_changes_between_members_as_percent_of_their_mean_size": 0.0}, "rev-vdW-DF2 against r²SCAN+rVV10": {"on_each_member's_sign": {"agree": 2, "disagree": 0}, "on_each_pair's_order": {"agree": 1, "disagree": 0}, "mean_difference": 0.01, "mean_absolute_difference_as_percent_of_the_mean_size": 1.4, "mean_absolute_difference_in_changes_between_members_as_percent_of_their_mean_size": 40.0}, "RPBE against r²SCAN+rVV10": {"on_each_member's_sign": {"agree": 2, "disagree": 0}, "on_each_pair's_order": {"agree": 1, "disagree": 0}, "mean_difference": -0.02, "mean_absolute_difference_as_percent_of_the_mean_size": 2.8, "mean_absolute_difference_in_changes_between_members_as_percent_of_their_mean_size": 0.0}}}, {"quantity": "the largest rise on the whole way from the reactants to the products, any desorption included, in eV", "methods_and_checks": ["Plane-wave PAW DFT on slabs in the DFT code, with no zero-point terms. A learned potential proposed the structures, r²SCAN+rVV10 converged them, and any other method is a single point on those. This sort of step missed our check against measurements. Against 3 measured activation energies of hydrides' and HCl's sticking on Si(001) and Ge(001), with zero-point terms added and the lowest of our mechanisms for each, r²SCAN+rVV10 was off by 0.33 eV on average (98% of their mean size), and too low in each. On the same structures the error was 0.26 eV (77%) in HSE06-D3(BJ), 0.21 eV (62%) in rev-vdW-DF2, 0.19 eV (57%) in RPBE. An apparent activation energy of sticking is only a rough measure of the saddle's energy from the gas. RPBE has no dispersion term, so can put a state that dispersion binds, as it does a large adsorbed molecule, far too high. The methods' agreement is therefore also counted without it."], "members": [{"member": "at the two atoms of one dimer (bare Ge and bare Ge)", "note": "Its own record lists a doubt.", "r²SCAN+rVV10": 0.75, "HSE06-D3(BJ)": 0.89, "rev-vdW-DF2": 0.77, "RPBE": 0.73}, {"member": "at the two atoms of one dimer (bare Si and bare Ge)", "note": "Its own record lists a doubt. Its reaction energy is for the product in which AsHC(CH₃)₃ goes to the Ge atom and H to the Si atom, and its other values are for a path on which AsHC(CH₃)₃ goes to the Si atom and H to the Ge atom.", "r²SCAN+rVV10": 0.7, "HSE06-D3(BJ)": 0.84, "rev-vdW-DF2": 0.7, "RPBE": 0.68}, {"member": "at the two atoms of one dimer (bare Si and bare Si)", "note": "Its value was withheld."}], "agreement": {"margin": 0.03, "all methods but RPBE": {"on_each_member's_sign": {"agree": 2, "disagree": 0}, "on_each_pair's_order": {"agree": 1, "disagree": 0}}, "all methods": {"on_each_member's_sign": {"agree": 2, "disagree": 0}, "on_each_pair's_order": {"agree": 1, "disagree": 0}}, "HSE06-D3(BJ) against r²SCAN+rVV10": {"on_each_member's_sign": {"agree": 2, "disagree": 0}, "on_each_pair's_order": {"agree": 1, "disagree": 0}, "mean_difference": 0.14, "mean_absolute_difference_as_percent_of_the_mean_size": 19.3, "mean_absolute_difference_in_changes_between_members_as_percent_of_their_mean_size": 0.0}, "rev-vdW-DF2 against r²SCAN+rVV10": {"on_each_member's_sign": {"agree": 2, "disagree": 0}, "on_each_pair's_order": {"agree": 1, "disagree": 0}, "mean_difference": 0.01, "mean_absolute_difference_as_percent_of_the_mean_size": 1.4, "mean_absolute_difference_in_changes_between_members_as_percent_of_their_mean_size": 40.0}, "RPBE against r²SCAN+rVV10": {"on_each_member's_sign": {"agree": 2, "disagree": 0}, "on_each_pair's_order": {"agree": 1, "disagree": 0}, "mean_difference": -0.02, "mean_absolute_difference_as_percent_of_the_mean_size": 2.8, "mean_absolute_difference_in_changes_between_members_as_percent_of_their_mean_size": 0.0}}}, {"quantity": "the saddle's energy from the gas, in eV", "methods_and_checks": ["Plane-wave PAW DFT on slabs in the DFT code, with no zero-point terms. A learned potential proposed the structures, r²SCAN+rVV10 converged them, and any other method is a single point on those. This sort of step missed our check against measurements. Against 3 measured activation energies of hydrides' and HCl's sticking on Si(001) and Ge(001), with zero-point terms added and the lowest of our mechanisms for each, r²SCAN+rVV10 was off by 0.33 eV on average (98% of their mean size), and too low in each. On the same structures the error was 0.26 eV (77%) in HSE06-D3(BJ), 0.21 eV (62%) in rev-vdW-DF2, 0.19 eV (57%) in RPBE. An apparent activation energy of sticking is only a rough measure of the saddle's energy from the gas. RPBE has no dispersion term, so can put a state that dispersion binds, as it does a large adsorbed molecule, far too high. The methods' agreement is therefore also counted without it."], "members": [{"member": "at the two atoms of one dimer (bare Ge and bare Ge)", "note": "Its own record lists a doubt.", "r²SCAN+rVV10": -0.66, "HSE06-D3(BJ)": -0.76, "rev-vdW-DF2": -0.45, "RPBE": 0.29}, {"member": "at the two atoms of one dimer (bare Si and bare Ge)", "note": "Its own record lists a doubt. Its reaction energy is for the product in which AsHC(CH₃)₃ goes to the Ge atom and H to the Si atom, and its other values are for a path on which AsHC(CH₃)₃ goes to the Si atom and H to the Ge atom.", "r²SCAN+rVV10": -0.87, "HSE06-D3(BJ)": -0.97, "rev-vdW-DF2": -0.67, "RPBE": 0.07}, {"member": "at the two atoms of one dimer (bare Si and bare Si)", "note": "Its own record lists a doubt.", "r²SCAN+rVV10": -0.95, "HSE06-D3(BJ)": -1.11, "rev-vdW-DF2": -0.79, "RPBE": -0.07}], "agreement": {"margin": 0.03, "all methods but RPBE": {"on_each_member's_sign": {"agree": 3, "disagree": 0}, "on_each_pair's_order": {"agree": 3, "disagree": 0}}, "all methods": {"on_each_member's_sign": {"agree": 1, "disagree": 2}, "on_each_pair's_order": {"agree": 3, "disagree": 0}}, "HSE06-D3(BJ) against r²SCAN+rVV10": {"on_each_member's_sign": {"agree": 3, "disagree": 0}, "on_each_pair's_order": {"agree": 3, "disagree": 0}, "mean_difference": -0.12, "mean_absolute_difference_as_percent_of_the_mean_size": 14.5, "mean_absolute_difference_in_changes_between_members_as_percent_of_their_mean_size": 20.7}, "rev-vdW-DF2 against r²SCAN+rVV10": {"on_each_member's_sign": {"agree": 3, "disagree": 0}, "on_each_pair's_order": {"agree": 3, "disagree": 0}, "mean_difference": 0.19, "mean_absolute_difference_as_percent_of_the_mean_size": 23.0, "mean_absolute_difference_in_changes_between_members_as_percent_of_their_mean_size": 17.2}, "RPBE against r²SCAN+rVV10": {"on_each_member's_sign": {"agree": 1, "disagree": 2}, "on_each_pair's_order": {"agree": 3, "disagree": 0}, "mean_difference": 0.923, "mean_absolute_difference_as_percent_of_the_mean_size": 111.7, "mean_absolute_difference_in_changes_between_members_as_percent_of_their_mean_size": 24.1}}}, {"quantity": "the adsorption energy, in eV", "methods_and_checks": ["Plane-wave PAW DFT on slabs in the DFT code, with no zero-point terms. A learned potential proposed the structures, r²SCAN+rVV10 converged them, and any other method is a single point on those. This sort of step missed our check against measurements. Against 3 measured activation energies of hydrides' and HCl's sticking on Si(001) and Ge(001), with zero-point terms added and the lowest of our mechanisms for each, r²SCAN+rVV10 was off by 0.33 eV on average (98% of their mean size), and too low in each. On the same structures the error was 0.26 eV (77%) in HSE06-D3(BJ), 0.21 eV (62%) in rev-vdW-DF2, 0.19 eV (57%) in RPBE. An apparent activation energy of sticking is only a rough measure of the saddle's energy from the gas. RPBE has no dispersion term, so can put a state that dispersion binds, as it does a large adsorbed molecule, far too high. The methods' agreement is therefore also counted without it."], "members": [{"member": "at the two atoms of one dimer (bare Ge and bare Ge)", "note": "Its own record lists a doubt.", "r²SCAN+rVV10": -1.42, "HSE06-D3(BJ)": -1.66, "rev-vdW-DF2": -1.22, "RPBE": -0.44}, {"member": "at the two atoms of one dimer (bare Si and bare Ge)", "note": "Its own record lists a doubt. Its reaction energy is for the product in which AsHC(CH₃)₃ goes to the Ge atom and H to the Si atom, and its other values are for a path on which AsHC(CH₃)₃ goes to the Si atom and H to the Ge atom.", "r²SCAN+rVV10": -1.57, "HSE06-D3(BJ)": -1.81, "rev-vdW-DF2": -1.37, "RPBE": -0.61}, {"member": "at the two atoms of one dimer (bare Si and bare Si)", "note": "Its own record lists a doubt.", "r²SCAN+rVV10": -1.6, "HSE06-D3(BJ)": -1.84, "rev-vdW-DF2": -1.4, "RPBE": -0.47}], "agreement": {"margin": 0.03, "all methods but RPBE": {"on_each_member's_sign": {"agree": 3, "disagree": 0}, "on_each_pair's_order": {"agree": 2, "disagree": 0, "too_close_to_tell": 1}}, "all methods": {"on_each_member's_sign": {"agree": 3, "disagree": 0}, "on_each_pair's_order": {"agree": 1, "disagree": 0, "too_close_to_tell": 2}}, "HSE06-D3(BJ) against r²SCAN+rVV10": {"on_each_member's_sign": {"agree": 3, "disagree": 0}, "on_each_pair's_order": {"agree": 2, "disagree": 0, "too_close_to_tell": 1}, "mean_difference": -0.24, "mean_absolute_difference_as_percent_of_the_mean_size": 15.7, "mean_absolute_difference_in_changes_between_members_as_percent_of_their_mean_size": 0.0}, "rev-vdW-DF2 against r²SCAN+rVV10": {"on_each_member's_sign": {"agree": 3, "disagree": 0}, "on_each_pair's_order": {"agree": 2, "disagree": 0, "too_close_to_tell": 1}, "mean_difference": 0.2, "mean_absolute_difference_as_percent_of_the_mean_size": 13.1, "mean_absolute_difference_in_changes_between_members_as_percent_of_their_mean_size": 0.0}, "RPBE against r²SCAN+rVV10": {"on_each_member's_sign": {"agree": 3, "disagree": 0}, "on_each_pair's_order": {"agree": 1, "disagree": 0, "too_close_to_tell": 2}, "mean_difference": 1.02, "mean_absolute_difference_as_percent_of_the_mean_size": 66.9, "mean_absolute_difference_in_changes_between_members_as_percent_of_their_mean_size": 94.4}}}, {"quantity": "the reaction energy, in eV", "methods_and_checks": ["Plane-wave PAW DFT on slabs in the DFT code, with no zero-point terms. A learned potential proposed the structures, r²SCAN+rVV10 converged them, and any other method is a single point on those. This sort of step missed our check against measurements. Against 3 measured activation energies of hydrides' and HCl's sticking on Si(001) and Ge(001), with zero-point terms added and the lowest of our mechanisms for each, r²SCAN+rVV10 was off by 0.33 eV on average (98% of their mean size), and too low in each. On the same structures the error was 0.26 eV (77%) in HSE06-D3(BJ), 0.21 eV (62%) in rev-vdW-DF2, 0.19 eV (57%) in RPBE. An apparent activation energy of sticking is only a rough measure of the saddle's energy from the gas. RPBE has no dispersion term, so can put a state that dispersion binds, as it does a large adsorbed molecule, far too high. The methods' agreement is therefore also counted without it."], "members": [{"member": "at the two atoms of one dimer (bare Ge and bare Ge)", "note": "Its own record lists a doubt.", "r²SCAN+rVV10": -2.1, "HSE06-D3(BJ)": -2.23, "rev-vdW-DF2": -1.77, "RPBE": -0.83}, {"member": "at the two atoms of one dimer (bare Si and bare Ge)", "note": "Its own record lists a doubt. Its reaction energy is for the product in which AsHC(CH₃)₃ goes to the Ge atom and H to the Si atom, and its other values are for a path on which AsHC(CH₃)₃ goes to the Si atom and H to the Ge atom.", "r²SCAN+rVV10": -2.43, "HSE06-D3(BJ)": -2.55, "rev-vdW-DF2": -2.14, "RPBE": -1.2}, {"member": "at the two atoms of one dimer (bare Si and bare Si)", "note": "Its own record lists a doubt.", "r²SCAN+rVV10": -2.76, "HSE06-D3(BJ)": -2.88, "rev-vdW-DF2": -2.51, "RPBE": -1.58}], "agreement": {"margin": 0.03, "all methods but RPBE": {"on_each_member's_sign": {"agree": 3, "disagree": 0}, "on_each_pair's_order": {"agree": 3, "disagree": 0}}, "all methods": {"on_each_member's_sign": {"agree": 3, "disagree": 0}, "on_each_pair's_order": {"agree": 3, "disagree": 0}}, "HSE06-D3(BJ) against r²SCAN+rVV10": {"on_each_member's_sign": {"agree": 3, "disagree": 0}, "on_each_pair's_order": {"agree": 3, "disagree": 0}, "mean_difference": -0.123, "mean_absolute_difference_as_percent_of_the_mean_size": 5.1, "mean_absolute_difference_in_changes_between_members_as_percent_of_their_mean_size": 1.5}, "rev-vdW-DF2 against r²SCAN+rVV10": {"on_each_member's_sign": {"agree": 3, "disagree": 0}, "on_each_pair's_order": {"agree": 3, "disagree": 0}, "mean_difference": 0.29, "mean_absolute_difference_as_percent_of_the_mean_size": 11.9, "mean_absolute_difference_in_changes_between_members_as_percent_of_their_mean_size": 12.1}, "RPBE against r²SCAN+rVV10": {"on_each_member's_sign": {"agree": 3, "disagree": 0}, "on_each_pair's_order": {"agree": 3, "disagree": 0}, "mean_difference": 1.23, "mean_absolute_difference_as_percent_of_the_mean_size": 50.5, "mean_absolute_difference_in_changes_between_members_as_percent_of_their_mean_size": 13.6}}}]}